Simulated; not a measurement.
{"formula": "CoNi", "space_group": "P4/nmm", "property": "electric field gradients and quadrupole couplings", "method": {"name": "r²SCAN", "program": "our DFT code", "known_error": "In our tests on 74 crystals, none a known magnet or with a U, 83 quadrupole couplings lay typically 10% from the measured ones, but small ones can be far off, and in four salts with nearly degenerate d orbitals Fe's Mössbauer splittings were mostly 1.6 to 3 times too large."}, "notes": ["The gradients are for atoms at rest. Vzz is the tensor's principal value of largest size. A coupling is the size of eQVzz/h, for the isotope's tabulated quadrupole moment Q (Stone, IAEA, INDC(NDS)-0833, 2021).", "The gradient at Ni is less sure than the known error says. In our repeats of gradients over 0.3 × 10²¹ V/m² that passed our other checks, our DFT code's and VASP's sizes differed by over a quarter at 17 of 48 sites of Ni and 12 of 44 of Ir, against 4% of all others.", "The gradients are those of the magnetic state, whose order, uneven filling of the orbitals or slight distortion can give a site a gradient or an asymmetry that the structure's symmetry forbids. Where it makes a site's atoms differ, the largest is given. An NQR line leaves out the hyperfine field of that order, which would split it.", "The remaining notes are on the crystal's structure and ground state.", "r²SCAN puts the magnetic metals Cr, Fe and Co too low in energy beside many of their compounds, so one that has been made can seem unstable, most of all where that element is among its competing phases.", "r²SCAN can give a metal moments that are too large, or that the real one lacks, and can choose the wrong order."], "caution": "Some of these results are doubtful; see the notes after them.", "structure": {"origin_choice": 2, "cell": {"a": 2.47, "c": 6.959}, "sites": [["Co", "2c", 0.25, 0.25, 0.1241], ["Ni", "2c", 0.25, 0.25, 0.6264]], "relaxed_in": "r²SCAN", "starting_structure": "a calculated one from the Alexandria database"}, "values": {"sites": {"Co": {"Vzz_1e21_V_per_m2": 1.24, "asymmetry": 0.0, "Vzz_axis": "along c", "isotope": "59Co", "quadrupole_coupling_size_MHz": 12.6, "highest_NQR_line_MHz": 2.7}, "Ni": {"Vzz_1e21_V_per_m2": -0.72, "asymmetry": 0.0, "isotope": "61Ni", "quadrupole_coupling_size_MHz": 2.83, "highest_NQR_line_MHz": 1.41}}}, "ground_state": {"method": "r²SCAN", "program": "our DFT code", "energy_above_hull_meV_per_atom": 27, "magnetic_order": "ferromagnetic"}, "notes_on_the_results": {"notes": ["By Löwdin's projections, Co's d orbitals hold 7.75 electrons, and dxy + dx²−y² − (dxz + dyz)/2 − dz² is +0.05, with z along the axis of Vzz. These counts move charge from anions to cations, so they compare only between sites with like neighbours, and to about 0.03 electron. A positive imbalance makes Vzz more positive, but uneven p orbitals, which aren't counted, often outweigh it.", "At Ni, a coarser mesh of k-points may change the gradient by up to a quarter, or by 0.04 × 10²¹ V/m² where it is small.", "The remaining notes are on the crystal's structure and ground state.", "The crystal lies 27 meV per atom above another structure of this formula, one from our own calculations in space group Pmma."]}, "run_times": {"this_property": ["Our DFT code, r²SCAN single point with electric field gradients, 2 runs (4 atoms, spin-polarised): 45 s (9,216 k-points) and 84 s (22,528 k-points) on 16 vCPUs (AMD EPYC).", "Our DFT code, r²SCAN single point (4 atoms, 5,054 k-points, spin-polarised): 97 s on 4 vCPUs (AMD EPYC).", "Together these used 41 vCPU-minutes."]}}